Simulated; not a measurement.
{"subject": "Diffusion of one O adatom on Pd(111)", "series": ["Adatoms on Pd(111), in which the adatom changes", "O adatoms on metals' close-packed faces, in which the substrate's metal changes"], "substrate": "The cell has Pd₆₄ and one adatom, in 10.96 × 10.96 Å at 60°, and is 22.1 Å high. It was cut from the fcc crystal (a = 3.875 Å in PBEsol), with close-packed rows along x, and its lowest 32 atoms are held. The clean slab was relaxed in each semilocal method, also from one random shake, which found nothing lower by over 0.02 eV. No other reconstruction was tried, whatever the real face does.", "method": {"PBEsol": "Plane-wave PAW in the DFT code, with a cutoff of 510 eV (the middle of a smooth one), 3 × 3 k-points centred on Γ, Gaussian smearing of 0.15 eV extrapolated to zero, and a dipole correction. Sites and saddles were run without spin, unless a test of each found a lower magnetic state. Each site and saddle is converged to 0.03 eV/Å on DFT's own forces, and each saddle's DFT curvature along its path is negative or nearly zero, unless a doubt says otherwise. Forces had an SCF tolerance of 1e-6 eV an atom, which is looser than the default. Each energy had the default, and the program's search for lower electronic states. In a magnetic slab that search keeps the order of the slab's moments.", "r²SCAN+rVV10": "Converged in the same way at its own lattice constant (+0.4%), with a cutoff of 570 eV. Its points began at PBEsol's, and it had no search of its own for other sites or paths.", "RPBE": "Converged in the same way at its own lattice constant (+2.7%), with a cutoff of 510 eV. Its points began at PBEsol's, and it had no search of its own for other sites or paths.", "search": "The learned potential PET-MAD-S v1.6.0 and then PET-OMAD-S v1.0.0, corrected to this case's 10 PBEsol points, proposed the structures. From 6 unlike places it found 2 sites and traced 2 paths between sites. Exchange with the surface's atoms isn't covered. Every energy here is DFT's, but which sites a saddle joins, and the stability of each point in other directions, rest on that corrected potential.", "left_out": "The energies have no zero-point or thermal part, and no spin–orbit coupling. The cell is neutral, and the surface has no defects but those named."}, "known_errors": ["Against 87 measured barriers on flat faces, mostly of metals, r²SCAN+rVV10's median error is 26% (0.08 eV), more often too high than too low, which misses our mark of 20%. Between cases that share an adatom or a substrate and differ by over 0.1 eV, it has the right order in 169 of 186 pairs, with a mean error of 47% of the mean difference. The measurements have errors too, and those of different laboratories sometimes differ severalfold. On the 67 that all three have, the median errors are 25% in r²SCAN+rVV10, 26% in PBEsol and 19% in RPBE.", "Against 26 measured adsorption energies of metal atoms, nearly all on metals, r²SCAN+rVV10's median error is 26% (0.53 eV; always guessing the measured median gives 15%), and it binds too strongly in 21. That misses our mark of 10%.", "A harder search from other starts, begun on another potential, was made for 24 random cases of this sort. It changed none of 31 barriers by over 0.03 eV, and 2 more had a value in only one of the searches. Rearranged structures are only met by chance, and it met one over 0.1 eV below the usual search's lowest in 1 of those cases. In one its lowest site was 1.6 eV (20%) higher.", "In 15 random cases on flat metals, two more layers with a finer k-mesh and more vacuum changed barriers by a mean of 0.01 eV (2% of their mean size) and at most 0.03 eV, and adsorption energies by a mean of 0.04 eV (1% or less of their mean size) and at most 0.14 eV. In 1 case the larger cell gave no barrier. In one more the two cells' lowest sites were unlike structures, 2.8 eV apart.", "In 11 random cases on flat metals, a wider cell changed barriers by a mean of 0.01 eV (3% of their mean size) and at most 0.07 eV, and adsorption energies by a mean of 0.04 eV (1% of their mean size) and at most 0.11 eV. In one more the two cells' lowest sites were unlike structures, 1.1 eV apart."], "meanings": "An adsorption energy is from the clean slab and the free atom, and is negative where the atom binds. A barrier for hopping is the highest saddle on the lowest route that was found from the adatom's lowest site to a copy of it, less that site's energy. A structure counts as rearranged, and not as a site, if an atom of the slab has left its place, or if the adatom lies over 2 Å below where it would touch the slab from above (by covalent radii).", "doubts": ["Some of these results are doubtful; see the notes after them."], "energies_eV": {"barrier for hopping, in the easiest direction": {"PBEsol": 0.609, "r²SCAN+rVV10": 0.543, "RPBE": 0.486}, "adsorption energy": {"PBEsol": -5.032, "r²SCAN+rVV10": -4.28, "RPBE": -3.968}}, "agreement_between_methods": ["The barrier for hopping spans 0.123 eV among these 3 methods, or 23% of their mean size.", "The adsorption energy spans 1.064 eV among these 3 methods, or 24% of their mean size.", "They agree on the sign of each energy that more than one of them gives."], "rates_per_second": {"about": "At 25, 100, 250 and 400 °C, for crossing one copy of that saddle from the site that its barrier counts from, by transition-state theory with no tunnelling or recrossing. Every method takes PBEsol's prefactors, which treat the adatom alone, on a held slab, as a quantum harmonic oscillator. The prefactors haven't been checked against measurements, and an error of 0.1 eV in a barrier changes a rate 49-fold at 25 °C and 5.6-fold at 400 °C.", "hopping, in the easiest direction": {"prefactor": "9.5e12, 9.4e12, 9.2e12, 9.1e12 (from vibrations of 11.9, 11.9 and 13.2 THz at the site, and 14.1 and 14.6 THz across the saddle)", "PBEsol": "4.8e2, 5.6e4, 1.3e7, 2.5e8", "r²SCAN+rVV10": "6.3e3, 4.3e5, 5.4e7, 7.9e8", "RPBE": "5.8e4, 2.6e6, 1.9e8, 2.1e9", "fastest_over_slowest": "1.2e2, 46, 15, 8.3"}}, "routes_in_PBEsol": {"barrier for hopping, in the easiest direction": "Routes of this height span the whole plane. On the corrected potential one of them has 2 moves, of 1.6 and 1.6 Å, and advances by (1.4, 2.4) Å."}, "sites_and_saddles_in_PBEsol": {"lowest site": {"place": "an fcc hollow (above no atom of the second layer)", "nearest_neighbours_A": "3 Pd at 1.97", "height_over_the_clean_slab's_outermost_atom_A": 1.13, "most_displaced_atom_of_the_slab": "Pd, by 0.09 Å", "adatom's_Bader_charge_e": -0.68, "adatom's_Hirshfeld_moment_muB": 0.0, "change_in_the_work_function_eV": 0.09, "atoms_around_the_adatom_A": "O 0.00 0.00 0.00; Pd 1.43 -0.82 -1.08; Pd -1.43 -0.83 -1.07; Pd 0.00 1.65 -1.08; Pd 2.77 1.60 -1.14; Pd -2.77 1.60 -1.14; Pd 0.00 -3.20 -1.14; Pd -1.37 0.79 -3.36; Pd 0.00 -1.58 -3.36; Pd 1.37 0.79 -3.36"}, "saddle of the hop": {"energy_over_the_lowest_site_eV": 0.609, "place": "a bridge", "nearest_neighbours_A": "2 Pd at 1.91", "height_over_the_clean_slab's_outermost_atom_A": 1.29, "most_displaced_atom_of_the_slab": "Pd, by 0.09 Å", "adatom's_Bader_charge_e": -0.67, "adatom's_Hirshfeld_moment_muB": 0.0, "change_in_the_work_function_eV": 0.14, "adatom's_rough_share_of_the_motion_along_the_path": 0.9, "atoms_around_the_adatom_A": "O 0.00 0.00 0.00; Pd -1.45 0.05 -1.24; Pd 1.45 0.05 -1.24; Pd 0.00 -2.31 -1.24; Pd 0.00 2.45 -1.26; Pd 0.00 -0.72 -3.53; Pd 2.78 -2.34 -1.29; Pd -2.78 -2.34 -1.29; Pd -2.77 2.45 -1.29; Pd 2.77 2.45 -1.29; Pd 1.37 1.65 -3.51; Pd -1.37 1.65 -3.51"}, "other site 1": {"energy_over_the_lowest_site_eV": 0.218, "place": "an hcp hollow (above an atom of the second layer)", "nearest_neighbours_A": "3 Pd at 1.97", "height_over_the_clean_slab's_outermost_atom_A": 1.18, "most_displaced_atom_of_the_slab": "Pd, by 0.10 Å", "adatom's_Bader_charge_e": -0.68, "adatom's_Hirshfeld_moment_muB": 0.0, "change_in_the_work_function_eV": 0.08, "atoms_around_the_adatom_A": "O 0.00 0.00 0.00; Pd 1.42 0.82 -1.09; Pd 0.00 -1.64 -1.09; Pd -1.42 0.82 -1.09; Pd 0.00 0.00 -3.41; Pd 0.00 3.20 -1.19; Pd -2.78 -1.60 -1.19; Pd 2.78 -1.60 -1.19"}}, "clean_surface": {"work_function_eV": {"PBEsol": 5.4, "r²SCAN+rVV10": 5.29, "RPBE": 5.04}, "top_layer's_d_band_centre_from_the_Fermi_level_eV": {"PBEsol": {"Pd": -1.79}}, "largest_Hirshfeld_moment_of_an_atom_muB": {"PBEsol": 0.0, "r²SCAN+rVV10": 0.5, "RPBE": 0.41}}, "free_atom": {"moment_muB": {"PBEsol": 2.0, "r²SCAN+rVV10": 2.0, "RPBE": 2.0}}, "notes_on_the_results": {"doubts": ["The clean slab is magnetic in r²SCAN+rVV10 (up to 0.50 μB on an atom) and RPBE (up to 0.41 μB on an atom), but not in PBEsol. That magnetism may be an error of the functional, which its values then carry."]}, "run_times": ["r²SCAN+rVV10 relaxation of a bulk metal in the DFT code (1 atoms): 9 s on 8 vCPUs (AMD EPYC).", "r²SCAN+rVV10 relaxation of a clean slab (64 atoms): 696 s on 16 vCPUs (AMD EPYC).", "PBEsol relaxation of a bulk metal in the DFT code (1 atoms): 7 s on 8 vCPUs (AMD EPYC).", "PBEsol relaxation of a clean slab, 2 runs (64 atoms): 76 to 222 s each on 16 vCPUs (AMD EPYC).", "search for sites and paths on the learned potential PET-MAD-S v1.6.0 (65 atoms): 100 s on 8 vCPUs (AMD EPYC).", "PBEsol single points that steer the search in the DFT code, 2 runs (65 atoms): 31 to 140 s each on 16 vCPUs (AMD EPYC).", "search for sites and paths on the learned potential PET-OMAD-S v1.0.0, corrected to the DFT points so far, 6 runs (65 atoms): 28 to 105 s each on 8 vCPUs (AMD EPYC, Intel Xeon).", "PBEsol points that settle a minimum, and its search for lower states, in the DFT code, 2 runs (65 atoms): 228 to 318 s each on 16 vCPUs (AMD EPYC).", "PBEsol points that settle a saddle, and its search for lower states, in the DFT code (65 atoms): 272 s on 16 vCPUs (AMD EPYC).", "PBEsol single point of a clean slab, with the search for lower states, in the DFT code (64 atoms): 271 s on 16 vCPUs (AMD EPYC).", "PBEsol states of a free atom in the DFT code (1 atoms): 16 s on 8 vCPUs (AMD EPYC).", "PBEsol single points for the adatom's vibrations in the DFT code, 2 runs (65 atoms): 142 to 166 s each on 16 vCPUs (AMD EPYC).", "r²SCAN+rVV10 single point of a clean slab, with the search for lower states, in the DFT code (64 atoms): 350 s on 16 vCPUs (AMD EPYC).", "r²SCAN+rVV10 states of a free atom in the DFT code (1 atoms): 51 s on 8 vCPUs (AMD EPYC).", "r²SCAN+rVV10 points that settle a minimum, and its search for lower states, in the DFT code, 2 runs (65 atoms): 323 to 539 s each on 16 vCPUs (AMD EPYC).", "r²SCAN+rVV10 points that settle a saddle, and its search for lower states, in the DFT code (65 atoms): 408 s on 16 vCPUs (AMD EPYC).", "RPBE relaxation of a bulk metal in the DFT code (1 atoms): 12 s on 8 vCPUs (AMD EPYC).", "RPBE relaxation of a clean slab, 2 runs (64 atoms): 30 to 203 s each on 16 vCPUs (AMD EPYC).", "RPBE single point of a clean slab, with the search for lower states, in the DFT code (64 atoms): 249 s on 16 vCPUs (AMD EPYC).", "RPBE states of a free atom in the DFT code (1 atoms): 16 s on 8 vCPUs (AMD EPYC).", "RPBE points that settle a minimum, and its search for lower states, in the DFT code, 2 runs (65 atoms): 284 to 420 s each on 16 vCPUs (AMD EPYC).", "RPBE points that settle a saddle, and its search for lower states, in the DFT code (65 atoms): 473 s on 16 vCPUs (AMD EPYC)."]}